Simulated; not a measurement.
{"film": "amorphous In–Ga–Zn oxide (In:Ga:Zn = 1:1:4)", "defect": "one added H", "method": "Plane-wave PAW DFT in VASP 6.6.1, with the potentials In_d, Ga_d_GW, Zn, O and H, at 450 eV, in a periodic amorphous cell of about 72 metal atoms, made self-consistent at the one k-point (¼, ¼, ¼). Each run begins with a rough one in PBEsol, which in a charged cell gives a BRMIX warning, as it starts from neutral atoms. Every run is a single point at a structure that r²SCAN relaxed in our DFT code, in a cell that a learned potential had quenched. A defect's structure is a minimum from a search about one site. It needn't be the lowest there, nor its charge the stable one. The cell has one defect for about 100 O, and a uniform background cancels any charge. Its O are matched to the perfect film's by the least movement, which also names any vacant site, and a distance from the defect is from the nearest of that site and its H. r²SCAN and LAK are meta-GGAs, and HSE06 is a screened hybrid. A shift is a core electron's binding energy, as XPS sees it, less its element's mean in the perfect cell. An initial-state shift has no hole, and is that of the depth of r²SCAN's 1s level, for the metals too. A shift with the hole comes from the cost in total energy of taking an electron from one atom's O 1s, In 3d, Ga 2p or Zn 2p shell and out of the cell, while the valence electrons relax, without spin, and the atoms and the other core electrons are held. That cost less the 1s level's depth is set against its mean over eight O, or two atoms of that metal, drawn at random from the perfect cell, and the difference is added to the initial-state shift. A defect's cell is aligned with the perfect one on the levels of the half of the atoms that lie furthest from the defect. The atoms described are any hydroxyl's O, the nearest metal to any H on metal and, where electrons are trapped, the nearby metal or pair of metals whose spheres gain most s electrons in r²SCAN. Beside an H, those must also match the metals that hold the electrons in our DFT code. If that leaves no O or no metal, the most changed one is added, which is that within 4 Å whose 1s level the defect moves most, up or down. In, Ga and Zn count as bonded to O within 2.65, 2.35 and 2.5 Å, and to H within 2.45, 2.2 and 2.25, and H to O within 1.3.", "film's_making": "The film is modelled by 6 cubic, periodic and stoichiometric cells of 156 atoms, with no surface and no hydrogen of their own. A learned potential cooled each from a melt, at 10 K/ps from 1,900 to 700 K, at no pressure. 2 more of this film's cells were dropped for beginning to crystallise. r²SCAN relaxed the cells to zero pressure, though a cube keeps a shear stress of about 1 GPa, and aged them: it put a vacancy (neutral, and +2) or a proton at each O, or a hydride beside each metal atom, relaxed, undid that and relaxed again, and kept any form that was over 0.04 eV lower with no O–O or metal–metal bond. A wider search can still find lower ones. A sputtered or ALD film isn't made so, and its structure may differ.", "known_errors": "An initial-state shift can have the wrong sign beside a defect: in our first 450 or so defects, r²SCAN's hole added 0.4 to 1.0 eV at a hydroxyl, and took 0.3 to 1.0 eV from a metal with trapped electrons, 0.2 ± 0.1 from a hydride's metal and 0.1 ± 0.2 from an O beside a vacancy. Beside a charged defect that was alone, with no free carriers, the shifts would be roughly 0.2 eV higher for each positive charge and lower for each negative one, which can be 100% of them, and that isn't added. The few drawn atoms leave the zero of the shifts with a hole unsure by about 0.04 eV, or 8% of a shift of 0.5 eV. In five defects' cells, a cutoff of 600 eV or four k-points moved r²SCAN's shifts by at most 0.01 eV, or 2% of their mean size. Between gases, such shifts were within about 5% of those of PySCF with all electrons, though each metal had only two or three gases. No larger cell was tried, and no second code has repeated a film.", "lab_check": "Against hydroxyls' measured O 1s shifts in eight crystalline hydroxides and oxyhydroxides, r²SCAN's were 14% (0.16 eV) off on average, mostly too small, which passes our bar of 25%. LAK's and HSE06's were 12% off. In amorphous InGaZnO₄, ZnGa₂O₄ and ZnAl₂O₄, seven separations of O 1s from a metal's line, less the same in that metal's own oxide, were 92% (0.23 eV) off in r²SCAN, which misses that bar, though the sources themselves scatter by 0.1 to 0.3 eV. The shifts of metal–metal bonds in GaSe and InSe had the right sign and were 33% too small, but are too few for a test. No shift at a vacancy or a hydride was checked.", "series": "XPS shifts: added H atoms in amorphous In–Ga–Zn oxide (In:Ga:Zn = 1:1:4)", "cell": {"name": "cell 5, site 107", "atoms_with_no_defect": "In12 Ga12 Zn48 O84", "side_Å": 12.55, "film's_density_g/cm³": 5.7}, "charge": "+1", "hydrogen_is": "a hydroxyl", "atoms_within_4_Å_of_the_defect_or_described_below,_by_their_numbers_in_this_cell,_xyz_in_Å": "H 156: 0.00 0.00 0.00; O 141: -0.24 -0.78 -0.54; O 92: 0.49 0.55 1.88; Zn 55: 2.13 -0.33 1.08; Zn 63: 0.21 -2.41 0.46; Zn 28: -2.42 -0.47 -0.47; Zn 68: -0.08 -0.57 -2.60; O 112: -2.67 0.72 1.01; O 101: 3.00 0.62 -0.32; In 10: -1.52 0.59 2.74; O 107: -2.14 -0.02 -2.36; O 144: 2.07 -2.46 0.99; O 108: -1.61 2.79 -1.08; O 147: 0.50 1.19 -3.17; Zn 49: -2.40 2.70 0.70; Zn 53: 2.63 2.53 -0.50; O 123: -2.77 -2.43 -0.34; In 4: 0.94 2.71 2.40; O 90: 1.26 3.62 0.46; Ga 15: -2.42 1.81 -2.44; O 83: -1.35 2.78 2.41; Zn 50: 1.29 -0.18 3.70; O 93: 0.21 -3.81 -0.94; O 86: -2.08 -1.41 3.08; O 152: -0.81 -3.56 1.62", "atoms": [{"line": "O 1s of atom 141", "is": "a hydroxyl's O", "neighbours_(and_how_many_O_each_metal_has)": "Zn at 1.97 Å (4 O), Zn at 2.08 Å (5 O), Zn at 2.21 Å (5 O); H at 0.976 Å", "from_the_defect_Å": 0.98, "in_the_perfect_film": "Zn at 1.93 Å (4 O), Zn at 1.98 Å (5 O), Zn at 1.99 Å (4 O), Zn at 2.10 Å (5 O)", "moved_from_there_Å": 0.29, "initial-state_shift_in_r²SCAN_eV": 1.09, "of_which_the_change_from_the_perfect_film_eV": 1.15, "shift_with_the_hole_eV": {"r²SCAN": 1.69, "LAK": 1.82, "HSE06": 1.75}}, {"line": "Zn 2p of atom 63", "is": "the most changed metal within 4 Å", "neighbours": "O at 1.92, 1.93, 1.97 and 1.99 Å; nearest metal Zn at 2.90 Å", "from_the_defect_Å": 2.46, "in_the_perfect_film": "O at 1.90, 1.92, 1.93 and 2.00 Å; nearest metal Zn at 2.70 Å", "moved_from_there_Å": 0.13, "initial-state_shift_in_r²SCAN_eV": 0.1, "of_which_the_change_from_the_perfect_film_eV": 0.35, "shift_with_the_hole_eV": {"r²SCAN": 0.1, "LAK": 0.08, "HSE06": 0.13}}], "other_atoms_within_4_Å": {"columns": "the atom (and its neighbours), its distance from the defect in Å, its initial-state shift in r²SCAN, and the change in that from the perfect film, in eV", "rows": ["O 92 (In2Zn2) 2.02 0.08 0.28", "Zn 55 (4 O, was 5 O) 2.41 0.32 0.31", "Zn 28 (5 O, was 4 O) 2.51 0.11 0.07", "Zn 68 (5 O) 2.66 0.39 0.23", "O 112 (In2Zn2) 2.95 0.07 0.08", "O 101 (GaZn2) 3.08 0.32 0.24", "In 10 (5 O) 3.18 -0.07 0.13", "O 107 (InGaZn2) 3.19 0.33 0.13", "O 144 (GaZn3) 3.36 0.22 0.53", "O 108 (GaZn2) 3.40 0.09 0.04", "O 147 (InZn2) 3.42 -0.04 0.09", "Zn 49 (4 O) 3.68 0.24 0.03", "Zn 53 (4 O) 3.68 0.29 0.03", "O 123 (In2Zn2) 3.70 0.52 0.01", "In 4 (6 O) 3.74 -0.09 0.01", "O 90 (InZn3) 3.86 0.43 0.02", "Ga 15 (4 O) 3.89 0.14 0.04", "O 83 (In2Zn2) 3.92 0.13 0.07", "Zn 50 (4 O) 3.93 0.08 0.30", "O 93 (InZn3) 3.94 0.36 0.05", "O 86 (In3) 3.98 -0.40 0.07", "O 152 (InZn3, was InZn2) 3.99 -0.07 0.16"]}, "initial-state_shifts_in_r²SCAN_of_the_cell's_83_O_other_than_a_hydroxyl's": {"mean_change_from_the_perfect_film_of_the_13_within_4_Å_eV": 0.14, "greatest_eV": {"here": 0.95, "at_the_same_sites_in_the_perfect_film": 0.85}, "number_over_+0.8_eV": {"here": 2, "at_the_same_sites_in_the_perfect_film": 1}}, "rough_addition_to_the_shifts_beside_the_defect_if_it_were_alone,_with_no_background_or_free_carriers,_as_a_point_charge_in_the_film's_calculated_static_permittivity_eV": 0.22, "mean_seconds_for_one_hole_on_16_vCPUs,_with_the_last_two_starting_from_r²SCAN's_orbitals": {"the start in PBEsol": 201, "r²SCAN": 284, "LAK": 358, "HSE06": 2162}, "run_times": ["r²SCAN ground state, with core levels and field gradients, in VASP, 2 runs (156 to 157 atoms): 428 to 602 s each on 16 vCPUs (AMD EPYC, Intel Xeon).", "single points with a core hole in r²SCAN, then LAK, then HSE06, in VASP, 2 runs (157 atoms): 2,682 to 3,330 s each on 16 vCPUs (Intel Xeon).", "LAK ground state, with core levels and field gradients, in VASP (157 atoms): 731 s on 16 vCPUs (AMD EPYC).", "HSE06 ground state, with core levels and field gradients, in VASP (157 atoms): 3,217 s on 16 vCPUs (AMD EPYC)."]}